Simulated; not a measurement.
{"formula": "La2Ir3In5", "space_group": "Cmc2_1", "property": "Bader charges", "method": {"name": "r²SCAN, with Bader's analysis of the density", "program": "our DFT code", "known_error": "In our tests on over 100 crystals, our DFT code's and VASP's mean charges of an element differed by 0.01 e in the median, and by about 0.3 e at most, in perchlorates, where our DFT code's match a calculation with all the electrons."}, "notes": ["Sites are numbered by element in the order of the structure's list, and are given only where an element's atoms differ by 0.05 e or more.", "A Bader charge is not an oxidation state: in a salt it's usually smaller, and in an alloy it also counts how the atoms share the space.", "Our own script averages the atoms' charges, and gives any maximum of the density on a bond between two like atoms of a non-metal or metalloid to those atoms.", "Electrons between the atoms, as in an electride, count as an atom's unless the density has a maximum there.", "The values leave out spin–orbit coupling."], "structure": {"cell": {"a": 4.513, "b": 26.628, "c": 7.443}, "sites": [["La", "4a", 0, 0.0278, 0], ["La", "4a", 0, 0.3246, 0.1009], ["Ir", "4a", 0, 0.1099, 0.7661], ["Ir", "4a", 0, 0.2684, 0.6077], ["Ir", "4a", 0, 0.4539, 0.7875], ["In", "4a", 0, 0.0977, 0.3893], ["In", "4a", 0, 0.2067, 0.9073], ["In", "4a", 0, 0.2098, 0.3039], ["In", "4a", 0, 0.3713, 0.5485], ["In", "4a", 0, 0.4475, 0.1686]], "relaxed_in": "r²SCAN", "starting_structure": "a calculated one from the Alexandria database"}, "values": {"mean_charges_e": {"La": 1.49, "Ir": -1.51, "In": 0.31}, "charges_of_unlike_sites_e": {"Ir1": -1.51, "Ir2": -1.48, "Ir3": -1.54, "In1": 0.23, "In2": 0.4, "In3": 0.21, "In4": 0.43, "In5": 0.3}, "mean_basin_volumes_Å3": {"La": 21.5, "Ir": 26.2, "In": 20.4}}, "ground_state": {"method": "r²SCAN", "program": "our DFT code", "energy_above_hull_meV_per_atom": 29, "magnetic_order": "none"}, "run_times": {"this_property": ["Our DFT code, r²SCAN single point with Bader charges (20 atoms, 288 k-points): 57 s on 16 vCPUs (AMD EPYC)."]}}